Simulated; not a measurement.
{"formula": "YTe2", "space_group": "P4/nmm", "property": "shifts of the vibrations at Γ with pressure", "method": {"name": "harmonic modes at Γ, from force constants by displacements in r²SCAN+rVV10, in cells with 2% less and more volume, with the shape and atoms relaxed", "program": "The DFT code, with our own scripts for the modes and their slopes", "known_error": "In our only test on a metal, Sb, the slope was nearly twice the measured one, while in 14 insulators without moments, half of 62 measured slopes, all under 10 cm⁻¹ per GPa, were met within 0.4."}, "notes": ["A Grüneisen parameter is −d ln ν/d ln V, and a slope is that times the frequency over the bulk modulus, both at zero pressure and 0 K.", "In our tests, two codes' Grüneisen parameters differed by up to 0.15 for lines above 170 cm⁻¹, and mostly by up to 0.4 for those from 90 to 150, and none under 90 was compared. For a line near 90 cm⁻¹ that pressure softens fast, they were −5.9 and −4.4.", "In our tests on 20 non-magnetic metals in r²SCAN, 1.5 times the k-points along each axis changed the highest line's Grüneisen parameter by 3% or less in 18, and by 10 and 14% in the other two.", "The k-points can move a metal's low modes far: in our tests a denser mesh raised one by half in one metal, and made a large imaginary one real in another.", "The values leave out spin–orbit coupling.", "The remaining notes are on the crystal's structure and ground state.", "A real form can lie above another if it is made at high pressure or temperature. DFT can also misrank two forms, as r²SCAN puts rutile above anatase, and hcp Co above bcc."], "caution": "Some of these results are doubtful; see the notes after them.", "values": {"highest_mode_slope_cm-1_per_GPa": 4.0, "highest_mode_gruneisen_parameter": 1.52, "least_gruneisen_parameter_of_modes_from_50_cm-1": 1.0, "modes": [{"frequency_cm-1": 69, "symmetry": "Eu", "allowed_in": "infrared", "gruneisen_parameter": 2.2, "slope_cm-1_per_GPa": 2.3, "kinetic_energy_and_motion": "Te 98%"}, {"frequency_cm-1": 71, "symmetry": "Eg", "allowed_in": "Raman", "gruneisen_parameter": 1.3, "slope_cm-1_per_GPa": 1.5, "kinetic_energy_and_motion": "Y 58%, Te 42%"}, {"frequency_cm-1": 114, "symmetry": "Eu", "allowed_in": "infrared", "gruneisen_parameter": 3.0, "slope_cm-1_per_GPa": 5.3, "kinetic_energy_and_motion": "Y 73%, Te 27%; stretches Y–Te"}, {"frequency_cm-1": 115, "symmetry": "B1g", "allowed_in": "Raman", "gruneisen_parameter": 1.2, "slope_cm-1_per_GPa": 2.1, "kinetic_energy_and_motion": "Te 100%"}, {"frequency_cm-1": 117, "symmetry": "Eg", "allowed_in": "Raman", "gruneisen_parameter": 2.7, "slope_cm-1_per_GPa": 4.9, "kinetic_energy_and_motion": "Te 61%, Y 39%; stretches Y–Te"}, {"frequency_cm-1": 120, "symmetry": "A2u", "allowed_in": "infrared", "gruneisen_parameter": 1.6, "slope_cm-1_per_GPa": 2.9, "kinetic_energy_and_motion": "Te 97%"}, {"frequency_cm-1": 120, "symmetry": "A1g", "allowed_in": "Raman", "gruneisen_parameter": 1.0, "slope_cm-1_per_GPa": 1.9, "kinetic_energy_and_motion": "Te 98%"}, {"frequency_cm-1": 152, "symmetry": "A2u", "allowed_in": "infrared", "gruneisen_parameter": 2.2, "slope_cm-1_per_GPa": 5.1, "kinetic_energy_and_motion": "Y 71%, Te 29%; stretches Y–Te"}, {"frequency_cm-1": 159, "symmetry": "A1g", "allowed_in": "Raman", "gruneisen_parameter": 1.5, "slope_cm-1_per_GPa": 3.6, "kinetic_energy_and_motion": "Y 98%; stretches Y–Te"}, {"frequency_cm-1": 172, "symmetry": "Eg", "allowed_in": "Raman", "gruneisen_parameter": 1.52, "slope_cm-1_per_GPa": 4.0, "kinetic_energy_and_motion": "Te 98%"}], "bulk_modulus_GPa": 65, "percent_change_of_axes_for_1_percent_of_volume": {"a": 0.33, "c": 0.35}}, "structure": {"origin_choice": 2, "cell": {"a": 4.429, "c": 8.847}, "sites": [["Y", "2c", 0.25, 0.25, 0.271], ["Te", "2a", 0.75, 0.25, 0], ["Te", "2c", 0.25, 0.25, 0.6286]], "relaxed_in": "r²SCAN+rVV10", "starting_structure": "a calculated one from the Materials Project"}, "ground_state": {"method": "r²SCAN+rVV10", "program": "dft", "energy_above_hull_meV_per_atom": 40, "magnetic_order": "none"}, "notes_on_the_results": {"notes": ["If it's really a metal, free electrons largely hide the infrared lines.", "A separate calculation of its harmonic spectrum, by frozen waves, found no imaginary mode at its own wavevectors.", "The remaining notes are on the crystal's structure and ground state.", "Another structure of this formula, one from Alexandria in space group Immm, lies 19 meV per atom below the crystal."]}, "run_times": {"this_property": ["r²SCAN+rVV10 relaxation in a fixed cell, 5 runs (6 atoms, 512 k-points): from 7 s (2 steps) to 11 s (4 steps) on 16 vCPUs (AMD EPYC), summing to 43 s.", "r²SCAN+rVV10 finite-difference Γ-point phonons with their ground state, 3 runs (6 atoms, 512 k-points): 71 to 96 s each on 16 vCPUs (AMD EPYC), summing to 4.2 min.", "Together these used 79 vCPU-minutes."]}}